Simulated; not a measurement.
{"formula": "K2AgVS4", "space_group": "Fddd", "property": "Seebeck coefficient against doping and temperature", "of": {"carriers": "holes"}, "method": {"name": "Boltzmann equation at a constant relaxation time, on r²SCAN's bands with spin–orbit coupling and without rVV10", "program": "The DFT code and BoltzTraP2 26.3.1", "known_error": "In our only tests with gaps over 1 eV in r²SCAN, on three oxides and TiCoSb, whose gaps reach 2.2 eV, it fell short of all 14 measured coefficients, typically by a third. Our checks add no k-points between the lines that a note describes, so a value can occasionally be off by several times what they show, above all where many bands cross near an edge, as in a supercell."}, "notes": ["Each mass is that of one parabolic band with as many holes and the same conductivity or Seebeck coefficient.", "The values without an axis are for grains of all orientations side by side.", "While one sign of carrier conducts, the coefficient depends on how the relaxation time changes with energy, and not on its length. The second set of values has scattering in proportion to the density of states, which in doped crystals missed measurements by more, nearly always falling short, and sometimes had the wrong sign.", "Doping only moves the Fermi level in the static crystal's bands, which is crude at 10²¹ per cm³. Phonon drag and polarons are left out, and whether the crystal can be so doped or so heated isn't calculated.", "The remaining notes are on the crystal's structure and ground state.", "r²SCAN+rVV10 puts Cu's and Ag's filled d levels too high, so such a compound's gap is typically 0.6 to 1.1 eV too narrow, and can close."], "caution": "Some of these results are doubtful; see the notes after them.", "values": {"net_doping_per_cm3": [1e+18, 1e+19, 1e+20, 1e+21], "seebeck_coefficient_microvolt_per_K": {"300 K": [595, 398, 208, 68], "600 K": [692, 494, 300, 131], "900 K": [748, 552, 355, 172]}, "seebeck_coefficient_with_scattering_by_density_of_states_microvolt_per_K": {"300 K": [539, 342, 155, 24], "600 K": [629, 431, 237, 74], "900 K": [686, 488, 292, 115]}, "seebeck_coefficient_by_axis_microvolt_per_K": {"a": {"300 K": [605, 408, 220, 84], "600 K": [712, 514, 319, 147], "900 K": [767, 570, 373, 186]}, "b": {"300 K": [586, 388, 197, 27], "600 K": [661, 463, 266, 89], "900 K": [706, 511, 314, 130]}, "c": {"300 K": [572, 374, 181, 31], "600 K": [644, 446, 249, 67], "900 K": [685, 489, 292, 102]}}, "conductivity_over_relaxation_time_1e18_per_ohm_m_s": {"300 K": [0.021, 0.21, 2.0, 15], "600 K": [0.017, 0.17, 1.7, 14], "900 K": [0.014, 0.14, 1.4, 13]}, "conductivity_over_relaxation_time_by_axis_1e18_per_ohm_m_s": {"a": {"300 K": [0.036, 0.36, 3.6, 33], "600 K": [0.034, 0.34, 3.3, 31], "900 K": [0.031, 0.31, 3.1, 29]}, "b": {"300 K": [0.017, 0.17, 1.6, 9.1], "600 K": [0.012, 0.12, 1.1, 7.5], "900 K": [0.0085, 0.084, 0.81, 6.1]}, "c": {"300 K": [0.0092, 0.091, 0.84, 3.9], "600 K": [0.0056, 0.056, 0.53, 3.1], "900 K": [0.0037, 0.036, 0.35, 2.4]}}, "undoped_seebeck_coefficient_microvolt_per_K": {"900 K": 672}, "undoped_seebeck_coefficient_with_scattering_by_density_of_states_microvolt_per_K": {"900 K": 815}, "undoped_seebeck_coefficient_by_axis_microvolt_per_K": {"a": {"900 K": 820}, "b": {"900 K": 333}, "c": {"900 K": 471}}, "undoped_conductivity_over_relaxation_time_1e18_per_ohm_m_s": {"900 K": 0.0011}, "undoped_conductivity_over_relaxation_time_by_axis_1e18_per_ohm_m_s": {"a": {"900 K": 0.0021}, "b": {"900 K": 0.00076}, "c": {"900 K": 0.0003}}, "undoped_carriers_of_each_sign_per_cm3": {"900 K": 6.3e+16}, "fermi_level_below_the_valence_band_top_eV": {"300 K": [-0.12, -0.05, 0.01, 0.14], "600 K": [-0.29, -0.17, -0.05, 0.11], "900 K": [-0.49, -0.32, -0.13, 0.08]}, "conductivity_mass_in_electron_masses": {"300 K": [1.4, 1.4, 1.4, 1.8], "600 K": [1.7, 1.7, 1.7, 2.0], "900 K": [2.0, 2.0, 2.0, 2.2]}, "seebeck_mass_in_electron_masses": {"300 K": [2.2, 2.2, 2.2, 2.3], "600 K": [2.3, 2.3, 2.4, 2.5], "900 K": [2.4, 2.4, 2.4, 2.5]}, "highest_power_factor_over_relaxation_time_1e10_W_per_m_K2_s": {"300 K": 9.7, "600 K": 24, "900 K": 37}, "doping_at_that_power_factor_per_cm3": {"300 K": 2e+20, "600 K": 8e+20, "900 K": 1e+21}, "seebeck_coefficient_at_that_power_factor_microvolt_per_K": {"300 K": 149, "600 K": 142, "900 K": 172}, "gap_of_these_bands_eV": 1.53}, "structure": {"origin_choice": 2, "cell": {"a": 5.765, "b": 12.811, "c": 21.943}, "sites": [["K", "16g", 0.125, 0.125, 0.443], ["Ag", "8a", 0.125, 0.125, 0.125], ["V", "8b", 0.125, 0.125, 0.625], ["S", "32h", 0.0787, 0.2733, 0.9332]], "relaxed_in": "r²SCAN+rVV10", "starting_structure": "a measured one from the Crystallography Open Database"}, "ground_state": {"method": "r²SCAN+rVV10", "program": "dft", "energy_above_hull_meV_per_atom": 0, "magnetic_order": "none"}, "notes_on_the_results": {"notes": ["The bands have a gap of 1.53 eV, against a gap of 1.54 eV without spin–orbit coupling.", "Within 0.3 eV of their top, the valence bands have maxima at a point near k = (0.49, 0.01, 0.01) (2 valleys), at a point near k = (0.53, 0, 1) (2 valleys, 0.11 eV lower) and at a point near k = (0.49, 0.57, 0.15) (4 valleys, 0.22 eV lower). Here k is in the reciprocal axes of the conventional cell. Valleys with a barrier of under 15 meV between them count as one. Where two bands cross, the interpolation can make the crossing look like a valley.", "The sums count the calculated bands' states within 1.2 eV of the band edges, with BoltzTraP2's limit on the Fermi function's argument (fd._FD_XMAX) set to 60. For the second set, our script finds the mean squared velocity at each energy in bins of 0.005 meV, on up to eight randomly shifted k-meshes.", "BoltzTraP2 interpolated the bands from 392 k-points that symmetry leaves distinct, and misses further points near the edges by about 1 meV. The crystal's lattice planes lie up to 11.0 Å apart, so each k-point near a band edge was put on a line of 16 across the zone, at right angles to those planes. As a check, the sums were repeated with lines of half as many, and with a Fourier series that is smoother from one line to the next, each time with other random shifts. That changes the given tables of Seebeck coefficients and conductivities by 4% or less, with a coefficient's size taken as at least 86 μV/K and at most 500.", "The undoped values hang on the gap, and the coefficient above all on the assumption that electrons and holes have the same relaxation time. At 900 K they hold only for a perfect crystal, since a real one's defects can outnumber so few carriers. At 300 and 600 K so few carriers cross the gap that they aren't given.", "The highest power factor is sought among the dopings of 10¹⁷ to 10²¹ per cm³ that give the coefficient the carriers' own sign, and leave the Fermi level within 0.5 eV of the gap. At 900 K it is still rising at one of those limits."]}, "run_times": {"this_property": ["r²SCAN single point, 2 runs (16 atoms): 11 s (32 k-points) and 20 s (120 k-points) on 4 vCPUs (AMD EPYC).", "r²SCAN single point with band energies (16 atoms, 32 k-points, bands at 43 k-points): 10 s on 16 vCPUs (AMD EPYC).", "r²SCAN single point with band energies, 2 runs (16 atoms, 32 k-points): 15 s (bands at 26 k-points) and 16 s (bands at 28 k-points) on 4 vCPUs (AMD EPYC).", "r²SCAN+SOC single point with band energies, 2 runs (16 atoms, 32 k-points): 21 s (bands at 32 k-points) and 47 s (bands at 101 k-points) on 16 vCPUs (AMD EPYC).", "r²SCAN+SOC single point with band energies, 2 runs (16 atoms, 32 k-points): 71 s (bands at 153 k-points) and 2.1 min (bands at 152 k-points) on 16 vCPUs (Intel Xeon).", "BoltzTraP2, band interpolation and Boltzmann transport, 3 runs (16 atoms, 16 bands): from 12 s (218 irreducible k-points) to 15 s (392 irreducible k-points) on 4 vCPUs (Intel Xeon), summing to 42 s.", "BoltzTraP2, band interpolation and search for valleys (16 atoms, 16 bands, 93 irreducible k-points): 2 s on 4 vCPUs (Intel Xeon).", "Together these used 80 vCPU-minutes."]}}